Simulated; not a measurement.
{"formula": "U(P2S6)2", "space_group": "I4_1/a", "property": "Bader charges", "method": {"name": "r²SCAN+rVV10, with Bader's analysis of the density", "program": "our DFT code", "known_error": "In our tests on over 100 crystals, our DFT code's and VASP's mean charges of an element differed by 0.01 e in the median, and by about 0.3 e at most, in perchlorates, where our DFT code's match a calculation with all the electrons."}, "notes": ["Sites are numbered by element in the order of the structure's list, and are given only where an element's atoms differ by 0.05 e or more.", "A Bader charge is not an oxidation state: in a salt it's usually smaller, and in an alloy it also counts how the atoms share the space.", "Our own script averages the atoms' charges, and gives any maximum of the density on a bond between two like atoms of a non-metal or metalloid to those atoms.", "The values leave out spin–orbit coupling.", "The remaining notes are on the crystal's structure and ground state.", "A partly filled 5f shell has several states in r²SCAN, and a calculation can end in one that is up to 0.1 eV per atom above the lowest, with another gap and another ranking of the magnetic orders.", "The ground state's moments on uranium are the spins alone, without the orbital moments that spin–orbit coupling brings. The real moments on uranium, and their order, may be quite different, or they may vanish.", "r²SCAN puts the filled 5f levels of uranium too high and the empty ones too low, so the real gap may be much wider than r²SCAN's.", "With spin–orbit coupling a gap in r²SCAN+rVV10 is usually too narrow, so it needn't be nearer the real one than the gap without.", "r²SCAN+rVV10 can choose the wrong magnetic order, or give one to a crystal that really has none."], "caution": "The crystal's structure or ground state is in some doubt; see the notes after the results.", "structure": {"origin_choice": 2, "cell": {"a": 12.915, "c": 9.859}, "sites": [["U", "4a", 0, 0.25, 0.125], ["P", "16f", 0.0054, 0.0661, 0.3805], ["S", "16f", 0.0654, 0.4175, 0.5741], ["S", "16f", 0.082, 0.3687, 0.9029], ["S", "16f", 0.0955, 0.4305, 0.2272]], "relaxed_in": "r²SCAN+rVV10", "starting_structure": "a calculated one from the Materials Project"}, "values": {"mean_charges_e": {"U": 2.17, "P": 1.61, "S": -0.72}, "charges_of_unlike_sites_e": {"S1": -0.54, "S2": -0.82, "S3": -0.79}, "mean_basin_volumes_Å3": {"U": 19.0, "P": 10.3, "S": 28.9}}, "ground_state": {"method": "r²SCAN+rVV10", "program": "our DFT code", "energy_above_hull_meV_per_atom": 0, "magnetic_order": "ferromagnetic", "kind_of_order_is_decided_in_this_method": false}, "notes_on_the_results": {"notes": ["The remaining notes are on the crystal's structure and ground state.", "The magnetic order is undecided, since the lowest states are too close to rank with confidence.", "A distortion to a lower symmetry strains the crystal by up to 0.3% and shifts atoms by up to 0.02 Å, which is averaged out in the structure that is given."]}, "run_times": {"this_property": ["Our DFT code, r²SCAN+rVV10 single point with Bader charges (34 atoms, 45 k-points, spin-polarised): 2.5 min on 16 vCPUs (AMD EPYC)."]}}